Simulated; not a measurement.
{"formula": "WMnNi6", "space_group": "P4/mmm", "property": "magnetocrystalline anisotropy and orbital moments", "method": {"name": "r²SCAN with spin–orbit coupling, in the projected form, by second variation, summed by tetrahedra", "program": "dft", "known_error": "On 20 ferromagnetic metals in our tests, given their measured structures and orders, it had the measured easy direction for 16 and the anisotropy constant within a factor of two for 10, but another order can reverse its sign. r²SCAN has no unique form for spins that can tilt. On 60 random magnets with small cells, in the DFT code but with smearing, older PAW data and coarser k-meshes, the spin–orbit part in its multicollinear form, which we trust less, differed from the projected form's by a median of 21%, and had the other sign for 6. In the projected form, second variation came within 10% of self-consistent runs for 56 of the 58 of those that had both."}, "notes": ["With so heavy an element, second variation can be a third off a self-consistent result.", "The anisotropy is for 0 K, and includes the dipolar energy. We haven't tested the orbital moments against measurements.", "An element's sites are numbered as they come in the structure.", "The remaining notes are on the crystal's structure and ground state.", "r²SCAN can give a metal moments that are too large, or that the real one lacks, and can choose the wrong order."], "structure": {"cell": {"a": 3.584, "c": 7.126}, "sites": [["W", "1a", 0, 0, 0], ["Mn", "1b", 0, 0, 0.5], ["Ni", "1c", 0.5, 0.5, 0], ["Ni", "1d", 0.5, 0.5, 0.5], ["Ni", "4i", 0, 0.5, 0.2461]], "relaxed_in": "r²SCAN", "starting_structure": "a calculated one from the Alexandria database"}, "values": {"anisotropy_constant_MJ_per_m3": -0.67, "anisotropy_energy_meV_per_magnetic_atom": -0.38, "easy_plane_at_right_angles_to": "c", "direction_is_clear_of_the_k_point_error": true, "orbital_moments_μB": {"spins along c": {"Mn": 0.019, "Ni2": 0.022, "Ni3": 0.013}, "spins along a": {"Mn": 0.017, "Ni2": 0.021, "Ni3": 0.015}}}, "ground_state": {"method": "r²SCAN", "program": "dft", "energy_above_hull_meV_per_atom": 26, "magnetic_order": "antiferromagnetic"}, "notes_on_the_results": {"notes": ["In the calculated order, spins are parallel out to 5.07 Å, and opposed in all of the Mn–Mn pairs at 7.13 Å and in none at 7.17 Å. The real crystal's pattern can be another.", "Spin–orbit coupling is added to the collinear state by second variation. In r²SCAN the spin moments within atomic spheres are Mn ±3.82, Ni2 ±0.49, Ni3 ±0.26 μB. The magnetic atoms are taken to be those of Mn.", "The spins lie in the plane at right angles to c. Along c they cost 0.381 meV per magnetic atom more, so K = −0.67 MJ/m³, to within about 0.06 from the k-points and how they are summed.", "In meV per magnetic atom, the energy along a less that along c is made of −0.262 from spin–orbit coupling in second variation with smearing, +0.072 from removing the smearing and −0.191 from the dipolar fields between the atoms (without a sample's shape). Half the change in each element's spin–orbit energy is W −0.305, Mn +0.061, Ni −0.060. That splits what two elements cause together equally between them, and would add up to the first part if second order were exact.", "Orbital moments are means over a site's atoms, projected on orthogonalised (Löwdin) atomic orbitals, in second variation, and positive where parallel to the atom's spin.", "The dipolar part is summed over the spin density of the run without spin–orbit coupling. It leaves out each atom's field on itself, taking an atom to be all the points that lie nearest to it. With touching spheres as the atoms, it would be −0.190 meV per magnetic atom, in place of −0.191.", "In its projected form, r²SCAN sees the spin density only along the direction that is being tested, so a tilt of the spins away from that direction has no exchange field.", "The finest k-mesh has 9,801 points. The directions' energies are summed on it by tetrahedra, which have no smearing but converge more slowly with the k-mesh. The density, the spin and orbital moments and the elements' shares have a Gaussian smearing of 0.1 eV. The PAW data and the cutoff, of 528 eV, are the defaults of the DFT code."]}, "run_times": {"this_property": ["r²SCAN single point (16 atoms, 363 k-points, spin-polarised): 61 s on 8 vCPUs (Intel Xeon).", "NumPy and SciPy, dipolar sum over the spin density: 12 s on 8 vCPUs (Intel Xeon).", "r²SCAN single point with force-theorem magnetic anisotropy, continued from the converged state, 2 runs (16 atoms, 363 k-points, spin-polarised): 13 min (2,904-point k-mesh for the non-self-consistent bands) and 36 min (9,801-point k-mesh for the non-self-consistent bands) on 8 vCPUs (Intel Xeon).", "Together these used 6.7 vCPU-hours."]}}